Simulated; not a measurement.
{"formula": "Mg4Pt5Ga", "space_group": "P4/mmm", "property": "orbital make-up of the electronic states", "method": {"name": "r²SCAN, with Löwdin's projections of the states", "program": "our DFT code", "known_error": "In our tests on 61 crystals, our DFT code and VASP agreed within 0.05 eV on a centre and 1 point on a share nine times in ten, but another choice of orbitals often changes a share by 10 to 60% of itself, and typically moves a centre by 0.1 eV, or by 0.3 for an early metal's d and 0.7 for a metal's p."}, "notes": ["Our DFT code projects the states on free atoms' orbitals, made orthogonal by Löwdin's method, and our own script averages over energy, so counts and shares are approximate.", "A shell's centre is the mean energy of the middle 80% of its filled states, over all its element's atoms, and its marks are the means around their 10% and 90% points. Its count includes its share of the bonds, so a formally empty shell has one too.", "Energies are from the Fermi level, and states are counted down to −12 eV, or −17 for Ga 4s and Ga 4p. A shell may have gaps between its marks, so its centre is a mean and needn't be a level. Weight in a distant band can pull a mark far out, and the centre too.", "Densities of states are of both spins, and are converged to about 5%, except beside narrow peaks and in dips. Those at the Fermi level are averaged over about 0.1 eV, so beside a steep edge they take in its tail.", "These states are calculated without spin–orbit coupling, which would split Pt 5d."], "caution": "Some of these results are doubtful; see the notes after them.", "values": {"filled_shells": {"Pt 5d": {"electrons_per_atom": 9.3, "centre_eV": -3.54, "lower_mark_eV": -5.4, "upper_mark_eV": -1.9}, "Ga 4s": {"electrons_per_atom": 1.1, "centre_eV": -8.36, "lower_mark_eV": -11.2, "upper_mark_eV": -3.2}, "Ga 4p": {"electrons_per_atom": 2.4, "centre_eV": -5.16, "lower_mark_eV": -9.3, "upper_mark_eV": -1.1}}, "states_at_the_fermi_level_per_eV_per_atom": 0.27, "mean_states_per_eV_per_atom_in_ranges_from_the_fermi_level": {"−1.5 to 0 eV": 0.28, "−0.3 to 0 eV": 0.25, "0 to 0.3 eV": 0.24, "0 to 1.5 eV": 0.29}, "shares_at_the_fermi_level_percent": {"Pt 5d": 39, "Ga 4p": 11, "Ga 4s": 2, "the rest": 49}, "states_at_the_fermi_level_per_eV_per_atom_of_its_element": {"Pt 5d": 0.21, "Ga 4s": 0.045, "Ga 4p": 0.28}}, "structure": {"cell": {"a": 2.957, "c": 17.548}, "sites": [["Mg", "2g", 0, 0, 0.1002], ["Mg", "2g", 0, 0, 0.3008], ["Pt", "1c", 0.5, 0.5, 0], ["Pt", "2h", 0.5, 0.5, 0.2007], ["Pt", "2h", 0.5, 0.5, 0.4089], ["Ga", "1b", 0, 0, 0.5]], "relaxed_in": "r²SCAN", "starting_structure": "a calculated one from the Alexandria database"}, "ground_state": {"method": "r²SCAN", "program": "our DFT code", "energy_above_hull_meV_per_atom": 30, "magnetic_order": "none"}, "notes_on_the_results": {"notes": ["Within 1.5 eV of the Fermi level the density of states, per eV and atom and averaged over about 0.1 eV, is highest (0.50) at the lower end of that range. Within 1.5 eV of the Fermi level it is lowest (0.21) at −0.35 eV.", "The rest of the states lies in shells that aren't named, such as most elements' outer s, or in no orbital, as between the atoms. At the Fermi level it is so large that the named shells are a poor description. Most metals' empty p shells aren't projected on, so their neighbours' counts and shares take in part of that weight."]}, "run_times": {"this_property": ["Our DFT code, r²SCAN single point with density of states (10 atoms, 432 k-points, 1,936-point k-mesh for the density of states): 16 s on 16 vCPUs (AMD EPYC)."]}}